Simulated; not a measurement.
{"formula": "Zn3GaB6PO12", "space_group": "R3m", "property": "spontaneous polarisation and its reversal", "method": {"name": "r²SCAN, by the Berry phase along a path from a relaxed non-polar structure, at 0 K", "program": "The DFT code, with our own scripts for that structure, the path, the branch and the barrier", "known_error": "The error of these figures isn't known, since our tests against measurement counted no such run."}, "notes": ["Of four far references that were found, DFT was given only the two that a learned potential, PET-OMat, chose after relaxing each itself. No value here is the potential's.", "References were sought only in the crystal's primitive cell. An antipolar order that needs a larger cell wasn't tried, and could lie far lower, even below the crystal.", "The search can miss a real ferroelectric, as in our tests it did NaNO₂, which reverses by turning its groups.", "The remaining notes are on the crystal's structure and ground state.", "The gap in r²SCAN is typically 20 to 30% too narrow, by our tests."], "caution": "Some of these results are doubtful; see the notes after them.", "values": {"spontaneous_polarisation_μC_per_cm2": null, "switching_barrier_upper_bound_meV_per_atom": null, "polar_well_depth_upper_bound_meV_per_atom": null, "ideal_switching_field_upper_bound_MV_per_cm": null}, "structure": {"cell": {"a": 10.799, "c": 6.58}, "sites": [["Zn", "9b", 0.1115, 0.8885, 0], ["Ga", "3a", 0, 0, 0.4594], ["B", "18c", 0.0835, 0.4147, 0.2781], ["P", "3a", 0, 0, 0.1196], ["O", "9b", 0.0917, 0.9083, 0.5885], ["O", "9b", 0.1906, 0.8094, 0.1999], ["O", "18c", 0.0501, 0.3821, 0.494]], "relaxed_in": "r²SCAN", "starting_structure": "a calculated one from the Materials Project"}, "ground_state": {"method": "r²SCAN", "program": "dft", "energy_above_hull_meV_per_atom": 0, "magnetic_order": "none"}, "notes_on_the_results": {"notes": ["This run failed a check, so its figures are only in these notes, as calculated, and aren't given as values. The route that was found is so long and so high that it says little of the crystal's own polarisation.", "The polarisation came out as 38.8 μC/cm², along +c. The polarisation is the change from the reference, a non-polar structure halfway to the reversed crystal, on the one branch that the Berry phase follows over 11 points of a path from there to the crystal, which are interpolated and not relaxed. It is the charge that this route carries, and one that moves other atoms, or turns whole molecules, can give another size or the opposite sign.", "Relaxed with its symmetry held, the reference has space group R32, and came out 528 meV per atom above the crystal.", "With its own axes and origin, it has a = 11.093 Å and c = 8.509 Å, with Zn at 9d (0.1967, 0, 0), Ga at 3b (0, 0, 0.5), B at 9e (0.226, 0, 0.5), B at 9e (0.7583, 0, 0.5), P at 3a (0, 0, 0), O at 9e (0.3446, 0, 0.5), O at 9e (0.646, 0, 0.5) and O at 18f (0.1009, 0.898, 0.5683).", "From the reference to the crystal, the crystal's sites move along the polarisation by Zn −0.18, Ga −0.45, B +0.55, P +0.61, O1 −0.05, O2 +0.49 and O3 −0.22 Å, measured from the mean of the O atoms. The largest shift in any direction is 1.11 Å, of Zn.", "Barrier to reversal: at most 552 meV per atom, at 62% of the way from the crystal to the reference. The points between the two are interpolated and not relaxed, so the hump may be far smaller or absent on a better path, and another route could be easier. Without the hump, the barrier would be the reference's own height.", "No switching field is given, since the polarisation, as interpolated over 8 even steps, grows only slowly along part of the path, or falls there.", "The path has a gap at every point that was calculated, and the reference's is 0.86 eV.", "Another reference, in space group R-3m, lies 472 meV per atom above the crystal, so the polar well is at most that deep. It gives no polarisation, since it has no gap, or one under 0.15 eV, in r²SCAN (whose gaps are usually too narrow).", "The search found only far references, which take a large shear, or a shift of over 1.2 Å for some atom or 0.56 Å as a root mean square. A real crystal may well not switch by so long a route.", "A path with a barrier of over 300 meV per atom doesn't show that a field could reverse the crystal."]}, "run_times": {"this_property": ["The learned potential PET-OMat, screening of polarisation-switching paths (23 atoms, 4 paths): 40 s on 4 vCPUs (AMD EPYC).", "r²SCAN relaxation, 5 runs (23 atoms): from 7 s (448 k-points, 2 steps) to 45 s (54 k-points, 16 steps) on 16 vCPUs, summing to 1.8 min.", "r²SCAN single point (23 atoms, 175 k-points): 15 s on 4 vCPUs (AMD EPYC).", "r²SCAN single point with band energies (23 atoms, 100 k-points, bands at 66 k-points): 17 s on 16 vCPUs (Intel Xeon).", "r²SCAN single point with band energies (23 atoms, 100 k-points, bands at 3 k-points): 8 s on 4 vCPUs (AMD EPYC).", "r²SCAN single point with Berry-phase polarisation, 10 runs (23 atoms, 6×6×6 k-mesh): 7 to 22 s each on 16 vCPUs, summing to 1.9 min.", "r²SCAN single point with Berry-phase polarisation (23 atoms, 6×6×6 k-mesh): 12 s on 4 vCPUs (AMD EPYC).", "Together these used 69 vCPU-minutes."]}}